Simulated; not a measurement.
{"formula": "C4H6O4", "space_group": "P2_1/c", "property": "lattice thermal conductivity", "of": {"temperature_K": 300}, "method": {"name": "the phonons' Boltzmann equation with three-phonon, four-phonon and isotope scattering, and wave-like tunnelling between branches, on forces from r²SCAN+rVV10", "program": "The DFT code, phono3py 4.13 and FourPhonon 1.3, with our own scripts for the force constants", "known_error": "In our tests near 300 K, some in PBEsol, crystals that were too anharmonic for this method or had imaginary modes came out at 0.3 to 4 times the measured value."}, "notes": ["An element's sites are numbered in the order in which the structure lists them.", "Wavevectors q are in the reciprocal axes of the conventional cell.", "The remaining notes are on the crystal's structure and ground state.", "In a crystal of molecules, the gap in r²SCAN+rVV10 was typically 35 to 45% narrower than by G₀W₀ in our tests."], "caution": "Some of these results are doubtful; see the notes after them.", "values": {"conductivity_W_per_m_K": null}, "structure": {"cell": {"a": 5.348, "b": 8.669, "c": 4.879, "beta": 95.16}, "sites": [["C", "4e", 0.0847, 0.0674, 0.4751], ["C", "4e", 0.2634, 0.0338, 0.264], ["H", "4e", 0.0248, 0.6691, 0.0959], ["H", "4e", 0.1941, 0.1042, 0.6635], ["H", "4e", 0.4503, 0.618, 0.3973], ["O", "4e", 0.2492, 0.5809, 0.6151], ["O", "4e", 0.4367, 0.1407, 0.2526]], "relaxed_in": "r²SCAN+rVV10", "starting_structure": "a measured one from the Crystallography Open Database"}, "ground_state": {"method": "r²SCAN+rVV10", "program": "dft", "energy_above_hull_meV_per_atom": 96, "magnetic_order": "none"}, "notes_on_the_results": {"notes": ["The conductivity isn't settled, since the calculation gives its phonons a mean width of 26.5% of their frequencies, counting none as over 100%, which is too wide for the method, whose limit is 8%. That width may be the method's error, since the crystal has stiff bonds, with phonons up to 3097 cm⁻¹, and where such bonds swing, as in a molecular ion, this method can overstate four-phonon scattering. Without four-phonon scattering, whose calculated rates are unsure once they are so high, the mean width would be 2.7%. The fitted force constants give no imaginary phonon.", "Much of the heat would pass by tunnelling between modes, which this method overestimates in a crystal of weakly bound layers, chains or molecules. The solution itself came to 2.30 W/(m K), as a mean over directions. That and the figures below may be far off, and count as no values. In our tests, crystals that were too anharmonic mostly came out at 0.4 to 0.9 times their measured conductivities, but CuI at 4 times. The force constants were fitted to the forces in 70 randomly displaced supercells, with Born charges found by perturbation theory with r²SCAN.", "By direction, the solution came to 2.91 W/(m K) along a, 1.25 along b and 2.98 along c, and its principal values are 1.25, 1.59 and 4.08. The lowest lies along b. The lowest isn't settled, since much of it is tunnelling between modes, which this method overestimates across weakly bound layers or chains. The middle principal value, 1.59, may be too high, since 83% of it is tunnelling between modes, which this method overestimates across weakly bound chains or molecules.", "The heat capacity is 1.94 MJ/(m³ K). In displacements as large as classical thermal motion's, the cubic forces are 13% of the harmonic ones. The strongest bonds set that figure, which says little of a loosely held atom. Over all the modes, most of which carry little heat, the phonons' widths are on average 26.5% of their frequencies, and would be 2.7% without four-phonon scattering. Four-phonon collisions make 43% of the scattering of those that carry the heat.", "Half of the heat is carried by phonons below 73 cm⁻¹, and nine tenths below 409, in a spectrum that reaches 3097 and whose widest gap runs from 1747 to 2862. Half is carried by free paths of over 4.3 nm, in modes that hold 1.2% of the heat capacity. Half is carried by phonons that are faster than 3.7 km/s, and half by those that live longer than 1.2 ps. These medians follow whichever modes still carry the heat, so more scattering can raise them.", "By frequency, in steps of 50 cm⁻¹ from zero, the shares of the heat are 17, 46, 4, 4, 3, 6, 7, 0 and 8%, with 5% above 450. By branch, counted from the lowest at each wavevector, the first 6 carry 8, 10, 16, 24, 4 and 1%, and the other 78 together 37%.", "These are the 8 modes with the largest shares of the heat on this mesh of 245 wavevectors, each with its number of equivalent wavevectors, its frequency, speed and lifetime, and their joint share: branch 3 at q = (0, 0, 1/7), ×2, 65 cm⁻¹, 9.2 km/s, 4.0 ps, 9.5%; branch 4 at q = (0, 1/5, 1/7), ×4, 68 cm⁻¹, 8.4 km/s, 2.7 ps, 8.4%; branch 4 at q = (1/7, 0, 0), ×2, 64 cm⁻¹, 9.2 km/s, 3.4 ps, 7.1%; branch 4 at q = (1/7, 1/5, 0), ×4, 68 cm⁻¹, 8.3 km/s, 1.3 ps, 3.8%; branch 5 at q = (0, 1/5, 1/7), ×4, 87 cm⁻¹, 5.8 km/s, 1.8 ps, 1.8%; branch 3 at q = (0, 1/5, 0), ×2, 29 cm⁻¹, 3.6 km/s, 6.4 ps, 1.7%; branch 2 at q = (0, 1/5, 0), ×2, 23 cm⁻¹, 2.9 km/s, 9.9 ps, 1.7%; branch 4 at q = (0, 2/5, 1/7), ×4, 76 cm⁻¹, 7.7 km/s, 0.72 ps, 1.4%. The modes nearest Γ also stand for the longer waves that the mesh misses, so their shares, and those of the lowest frequencies, depend on the mesh. The four-phonon rates are sampled at random, so the lifetime and share of a mode that is scattered mostly that way can be far off.", "It would be 95% higher without four-phonon scattering, the same with one isotope of each element, and 3% lower by relaxation times, which treat every collision as resisting the flow. The rise without four-phonon scattering is more than those collisions' share suggests, partly since it rests on modes with little other scattering, which are sampled coarsely. Tunnelling between modes gives 48% of it, or 1.1 W/(m K), which is left out of the shares of the heat above. Our own correction for the longest sound waves, which phono3py's mesh samples poorly, gives 8% of the conductivity. In grains of 100 nm, whose walls scatter every phonon, it is 2.17 W/(m K), or 94% as much. That includes 1.1 W/(m K) of tunnelling, which was calculated again with the walls' scattering added to the modes' widths. Of the heat in those grains, tunnelling aside, half is carried below 81 cm⁻¹ and nine tenths below 412, and the lowest three branches carry 32%. Tunnelling isn't calculated again for the mean values without four-phonon scattering and with one isotope of each element, but is held at 1.1 W/(m K).", "By the fitted force constants, the lowest optical mode at Γ is 56 cm⁻¹, moving the atoms mostly along c, with 57% of its kinetic energy on O (39% on O1 and 18% on O2) and 39% on C (20% on C2 and 19% on C1); and the lowest mode of the waves that double the cell, at q = (0, 1/2, 0), is 36 cm⁻¹, moving the atoms mostly along c, with 55% of its kinetic energy on O (31% on O1 and 25% on O2) and 40% on C (20% on C2 and 20% on C1). Under 40 cm⁻¹ the fit can be off by tens of cm⁻¹, and can hide a weak instability. A mode can be low because its atoms are heavy, so these shares needn't show which atom is held most loosely.", "At 300 K its phonons are strongly damped. Heat then also shifts their frequencies, which is left out, and can change the value by a third or more. The widths and the four-phonon share may be too high, and the conductivity too low, since the crystal has stiff bonds, with phonons up to 3097 cm⁻¹, and where such bonds swing, as in a molecular ion, this method can overstate four-phonon scattering. Hydrogen's zero-point motion is large, and its effect on the force constants is left out. In our test, r²SCAN gave LiH 1.5 times its measured conductivity, and NaH 3 times a pressed pellet's.", "A separate calculation of its harmonic spectrum, by frozen waves, found no imaginary mode at its own wavevectors.", "The remaining notes are on the crystal's structure and ground state.", "Its volume ends 7% smaller than in the measured structure from which it began. The calculation leaves out thermal and zero-point expansion.", "Learned potentials relaxed some other structures of this formula and put them higher, and DFT didn't calculate them, so one may still be lower."]}, "run_times": {"this_property": ["Drawing of randomly displaced supercells: 4 s on 4 vCPUs (Intel Xeon).", "r²SCAN+rVV10 single point, 74 runs: from 4 s (84 atoms, 2×2×2 k-mesh) to 19 s (112 atoms, 2×2×2 k-mesh) on 16 vCPUs, summing to 9.9 min.", "r²SCAN DFPT permittivity and Born charges with their ground state (28 atoms, 40 k-points, further k-points of its own for the field's response): 7 s on 16 vCPUs (AMD EPYC).", "phono3py and FourPhonon, phonon Boltzmann transport with three-phonon scattering and randomly sampled four-phonon processes, after a fit of force constants to given forces (28 atoms, 245 three-phonon q-points): 12 min on 16 vCPUs (AMD EPYC).", "Together these used 5.9 vCPU-hours."]}}